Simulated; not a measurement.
{"formula": "Sr3Pd20P6", "space_group": "Fm-3m", "property": "Bader charges", "method": {"name": "r²SCAN, with Bader's analysis of the density", "program": "our DFT code", "known_error": "In our tests on over 100 crystals, our DFT code's and VASP's mean charges of an element differed by 0.01 e in the median, and by about 0.3 e at most, in perchlorates, where our DFT code's match a calculation with all the electrons."}, "notes": ["Sites are numbered by element in the order of the structure's list, and are given only where an element's atoms differ by 0.05 e or more.", "A Bader charge is not an oxidation state: in a salt it's usually smaller, and in an alloy it also counts how the atoms share the space.", "Our own script averages the atoms' charges, and gives any maximum of the density on a bond between two like atoms of a non-metal or metalloid to those atoms.", "Electrons between the atoms, as in an electride, count as an atom's unless the density has a maximum there."], "values": {"mean_charges_e": {"Sr": 1.37, "Pd": -0.18, "P": -0.1}, "charges_of_unlike_sites_e": {"Pd1": -0.09, "Pd2": -0.24}, "mean_basin_volumes_Å3": {"Sr": 15.8, "Pd": 17.1, "P": 12.8}}, "structure": {"cell": {"a": 12.303}, "sites": [["Sr", "4a", 0, 0, 0], ["Sr", "8c", 0.25, 0.25, 0.25], ["Pd", "32f", 0.3878, 0.3878, 0.3878], ["Pd", "48h", 0, 0.1737, 0.1737], ["P", "24e", 0.2628, 0, 0]], "relaxed_in": "r²SCAN", "starting_structure": "a calculated one from the Alexandria database"}, "ground_state": {"method": "r²SCAN", "program": "our DFT code", "energy_above_hull_meV_per_atom": 35, "magnetic_order": "none"}, "run_times": {"this_property": ["Our DFT code, r²SCAN single point with Bader charges (29 atoms, 6×6×6 k-mesh): 37 s on 16 vCPUs (Intel Xeon)."]}}